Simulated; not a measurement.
{"formula": "CaMg2Al6O12", "space_group": "P-6", "property": "band gap", "method": {"name": "HSE06, without phonons or spin–orbit coupling, but for the values that name the coupling", "program": "dft"}, "notes": ["HSE06's band edges were sought on its k-mesh, at points where the ground state's bands lie at or near their edges, and where its own levels pointed to a narrower gap. So a place that symmetry doesn't fix is usually taken from those bands, and is only rough.", "Coordinates of k are in the reciprocal axes of the conventional cell."], "structure": {"cell": {"a": 8.752, "c": 2.8}, "sites": [["Ca", "1a", 0, 0, 0], ["Mg", "1c", "1/3", "2/3", 0], ["Mg", "1f", "2/3", "1/3", 0.5], ["Al", "3j", 0.0131, 0.3564, 0], ["Al", "3k", 0.3558, 0.3463, 0.5], ["O", "3j", 0.1088, 0.7982, 0], ["O", "3j", 0.5336, 0.4019, 0], ["O", "3k", 0.1297, 0.5303, 0.5], ["O", "3k", 0.2913, 0.1017, 0.5]], "relaxed_in": "r²SCAN", "starting_structure": "a calculated one from the Alexandria database"}, "values": {"band_gap_eV": 5.13, "gap_type": "indirect, but nearly direct", "valence_top_at": "near k = (0, 0, 0.1)", "conduction_bottom_at": "Γ", "least_direct_gap_eV": 5.15, "least_direct_gap_at": "Γ", "band_gap_with_spin_orbit_eV": 5.12}, "ground_state": {"method": "r²SCAN", "program": "dft", "energy_above_hull_meV_per_atom": 65, "band_gap_eV": 3.87, "magnetic_order": "none"}, "notes_on_the_results": {"notes": ["At their nearest, the two edges' k-points lie 0.22 Å⁻¹ apart.", "The gap with spin–orbit coupling is HSE06's, less the 0.01 eV that the coupling takes from the gap in r²SCAN on this structure."], "on_the_method": {"known_error": "In our tests on crystals other than halides to which it gave 4 to 6 eV, HSE06 missed 14 measured band gaps by 0.4 eV on average, nearly always too narrow, and 28 edges of absorption by as much, either way."}}, "run_times": {"this_property": ["HSE06 single point with band energies (21 atoms, 63 k-points, bands at 2 k-points): 23 s on 16 vCPUs (AMD EPYC).", "r²SCAN+SOC single point with band energies (21 atoms, 72 k-points, with a search for the band edges over many further k-points): 37 s on 16 vCPUs (AMD EPYC).", "Together these used 16 vCPU-minutes.", "Of these, the runs added for a study of the band edges with spin–orbit coupling (methods run: r²SCAN+SOC) used 9.9 vCPU-minutes.", "A calculation may also rest on runs that weren't added for it."]}}